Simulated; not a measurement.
{"formula": "ZnCrN2", "space_group": "I-42d", "property": "Bader charges", "method": {"name": "r²SCAN, with Bader's analysis of the density", "program": "our DFT code", "known_error": "In our tests on over 100 crystals, our DFT code's and VASP's mean charges of an element differed by 0.01 e in the median, and by about 0.3 e at most, in perchlorates, where our DFT code's match a calculation with all the electrons."}, "notes": ["A Bader charge is not an oxidation state: in a salt it's usually smaller, and in an alloy it also counts how the atoms share the space.", "Our own script averages the atoms' charges, and gives any maximum of the density on a bond between two like atoms of a non-metal or metalloid to those atoms.", "Electrons between the atoms, as in an electride, count as an atom's unless the density has a maximum there.", "The remaining notes are on the crystal's structure and ground state.", "r²SCAN can give a metal moments that are too large, or that the real one lacks, and can choose the wrong order."], "caution": "The crystal's structure or ground state is in some doubt; see the notes after the results.", "structure": {"cell": {"a": 4.48, "c": 8.92}, "sites": [["Zn", "4a", 0, 0, 0], ["Cr", "4b", 0, 0, 0.5], ["N", "8d", 0.2828, 0.25, 0.125]], "relaxed_in": "r²SCAN", "starting_structure": "a calculated one from the Alexandria database"}, "values": {"mean_charges_e": {"Zn": 1.12, "Cr": 1.7, "N": -1.41}, "mean_basin_volumes_Å3": {"Zn": 10.5, "Cr": 8.5, "N": 12.9}}, "ground_state": {"method": "r²SCAN", "program": "our DFT code", "energy_above_hull_meV_per_atom": 56, "magnetic_order": "ferromagnetic"}, "notes_on_the_results": {"notes": ["The remaining notes are on the crystal's structure and ground state.", "The ground state's bands, in r²SCAN, touch or overlap only slightly, and that functional can close a real gap."]}, "run_times": {"this_property": ["Our DFT code, r²SCAN single point with Bader charges (8 atoms, 972 k-points, spin-polarised): 89 s on 4 vCPUs (Intel Xeon)."]}}